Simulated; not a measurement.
{"material": "amorphous SiO₂/largely crystalline HfO₂ with an oxide layer of Ra, at 3.6×10¹⁴ cations/cm²", "family": "thinner and thicker dipole layers between amorphous silica and largely crystalline hafnia", "design": {"dopant": "Ra", "codopant": null, "share": 50, "cations": 4}, "added_cations_1e14_per_cm2": {"Ra": 3.63}, "method": "Learned potentials made this structure. NEP89 quenched the two films, and PET-MAD relaxed them, and then, with every mass set to 25 u, melted the middle of the stack at 5000 K, held it at 3200 K for 4.5 ps, cooled it to 1400 K in 9 ps and then to 100 K, and relaxed it. r²SCAN at 500 eV (PAW, Γ point, dipole correction) then relaxed it for up to 12 steps, towards 0.12 eV/Å. Atoms tagged 0 stayed where the potentials put them, and those tagged 2 moved as one body. The undoped stacks' and crystalline oxides' values were calculated beforehand in the DFT code, with the same PAW files. A threshold shift is the vacuum step of a blank, which is the same stack with a layer of HfO₂, less this stack's. The blank's layer has as many cations as this one. What HSE06 adds to the blank is taken from a blank with eight. No cell was tested for whether bonds still join the silica to the hafnia.", "check_against_measurements": "At this dose the method failed its check. With La, Al and Y, mean shifts from the blank were 0.165 V off, where predicting no shift gives 0.166, though the three came out in the measured order. From the stack with no layer, which wasn't the check's zero, they were 0.05 V off. The measured values were interpolated or scaled from other doses, and the other elements and quantities are unchecked at this one. No measured shift was compared for Ra.", "limits": "There is no silicon channel, gate metal or fixed charge, and the layer was put at the interface by hand. The potentials have no explicit long-range electrostatics. PET-MAD's energies favour large dipoles more than r²SCAN's do, so it probably exaggerates differences between layers. The slab's free faces can set its gap. The melt's height is fixed by an assumed volume for each oxide, which the added thickness mostly repeats.", "note": "This is one small glass. Its step scatters from glass to glass by 0.6 to 1.2 V, depending on the layer, so only the mean of many is a prediction. A state's shares are as the DFT code divides it among the atoms, and another division would give other shares.", "zero_of_the_shifts": "The blank only adds HfO₂ to HfO₂, which should shift nothing, yet its vacuum step lies 0.21 ± 0.05 V from that of the stack with no layer, for an unknown cause. So the zero of these shifts is unsure by about that much, and those from the blank were mostly more negative than the measured ones.", "threshold_shift_of_all_cells_V": {"mean": -0.875, "standard_error": 0.082, "cells": 128, "mean_from_the_stack_with_no_layer": -0.662}, "r2SCAN": {"vacuum_step_hafnia_less_silica_eV": -0.883, "slab_gap_eV": 4.229, "highest_filled_state_shares": {"O": 0.95, "Si": 0.0, "Hf": 0.05, "Ra": 0.0}, "lowest_empty_state_shares": {"O": 0.42, "Si": 0.0, "Hf": 0.5, "Ra": 0.07}, "threshold_shift_V": -0.649, "largest_force_left_eV_per_angstrom": 0.103, "dopants": {"Ra": {"effective_coordination_number": 4.99, "oxygen_bond_angstrom": 2.752, "share_of_its_oxygens_on_Si": 0.57, "share_of_its_oxygens_on_Hf": 0.76}}, "Si_O_Si_bridges": 42, "oxygens_on_one_Si": 12, "O_O_bonds": 0}, "structure_from_the_learned_potentials": {"cell_angstrom": [10.5, 10.5, 28.0], "elements": "O O O O O O Si O Si Si Si O O O O O Si Si Si O O O O O O Si Si Si O O O Si O O O O Si O O O O Si O O O O Si Si O O Si Si O O Si O O O O O Si Si Si Si O O O Si O O O Si O O Hf O O Hf Hf Hf O O O Hf O O O O Hf O O O Hf O O Hf O O O O Hf O Hf O O Hf O O O O O O Hf Hf Hf O Hf Hf O O O Hf Hf O Hf O O O Hf O Hf O O O O O O O O Hf Hf O O Hf O Ra O Ra O Ra O Ra", "tags": "01000110010010111010110110011101111010000110111101110000110000011010101022221112112112212212212122211122122221112211111112221112121121212122221111111111", "positions_angstrom": [[2.609, 7.785, 8.053], [5.653, 5.735, 11.324], [5.663, 5.964, 8.27], [4.306, 8.141, 6.104], [8.296, 1.01, 5.941], [5.129, 8.17, 10.677], [8.447, 0.153, 10.634], [8.242, 5.737, 7.265], [5.286, 4.387, 8.203], [8.872, 3.177, 10.94], [10.488, 8.053, 6.218], [6.395, 3.799, 7.194], [3.836, 1.625, 13.922], [2.153, 3.563, 5.484], [5.483, 3.728, 9.66], [1.539, 10.002, 8.774], [3.711, 2.923, 13.032], [8.825, 5.439, 5.778], [1.306, 8.364, 8.825], [3.838, 4.085, 7.541], [5.026, 0.35, 10.364], [1.212, 6.153, 14.223], [0.274, 1.742, 5.774], [7.552, 3.98, 11.446], [5.625, 9.724, 12.692], [6.728, 1.001, 6.271], [0.624, 3.317, 6.019], [0.462, 7.597, 14.333], [7.453, 6.951, 9.668], [10.063, 10.336, 10.404], [6.477, 1.127, 7.899], [5.935, 0.081, 9.023], [2.344, 2.849, 12.063], [7.347, 9.967, 9.654], [5.04, 3.246, 12.119], [6.797, 8.0, 7.288], [0.594, 3.619, 9.171], [1.538, 8.068, 5.7], [9.853, 0.628, 7.969], [2.889, 5.972, 6.029], [6.051, 10.086, 5.847], [0.902, 2.434, 12.743], [0.935, 2.023, 9.572], [4.785, 4.361, 5.124], [3.12, 9.486, 11.842], [1.562, 4.638, 9.848], [4.646, 9.607, 11.37], [0.411, 0.574, 9.155], [9.567, 6.902, 5.48], [9.527, 3.851, 9.644], [7.178, 9.182, 12.874], [6.395, 7.138, 10.898], [9.976, 4.324, 5.449], [4.895, 9.647, 8.169], [7.15, 6.618, 8.082], [6.222, 2.207, 5.287], [3.499, 4.322, 13.853], [1.21, 8.07, 10.417], [7.487, 4.775, 5.015], [0.604, 3.731, 7.573], [3.409, 4.463, 6.007], [5.507, 8.925, 6.85], [6.265, 3.812, 5.574], [5.966, 4.126, 11.153], [0.952, 3.06, 14.252], [0.049, 7.833, 7.87], [8.264, 1.733, 10.526], [2.859, 7.511, 6.469], [10.04, 3.034, 12.062], [9.984, 9.557, 5.869], [8.224, 10.165, 12.146], [9.77, 0.587, 6.362], [8.926, 3.593, 20.971], [1.933, 8.844, 20.977], [7.176, 10.257, 21.456], [3.676, 1.198, 22.985], [8.819, 4.81, 17.24], [5.353, 8.75, 18.756], [2.022, 9.446, 18.649], [5.428, 2.344, 22.559], [1.217, 7.574, 18.339], [1.233, 5.418, 16.966], [3.681, 8.889, 22.936], [2.245, 3.126, 18.701], [7.484, 9.208, 14.42], [1.929, 6.122, 21.168], [7.179, 6.448, 22.98], [8.804, 10.173, 16.953], [7.177, 5.007, 21.454], [1.928, 3.594, 20.973], [3.565, 5.841, 16.068], [5.431, 3.591, 20.972], [3.677, 10.256, 21.459], [8.3, 7.298, 17.895], [8.927, 8.842, 20.974], [7.823, 8.452, 16.243], [0.179, 6.448, 22.982], [5.426, 0.87, 21.17], [7.178, 1.199, 22.98], [5.836, 3.849, 17.278], [1.099, 9.369, 12.15], [2.479, 3.118, 16.722], [8.927, 2.345, 22.556], [3.679, 3.639, 22.93], [0.209, 2.435, 18.519], [1.93, 7.593, 22.56], [1.928, 0.871, 21.169], [0.177, 1.199, 22.983], [3.68, 6.446, 22.981], [5.406, 6.757, 18.413], [10.259, 8.038, 12.905], [9.999, 7.656, 15.69], [0.178, 10.258, 21.458], [3.678, 5.007, 21.454], [8.784, 0.257, 18.785], [7.19, 7.703, 12.195], [6.815, 5.664, 17.451], [2.067, 4.553, 15.281], [7.181, 4.629, 19.354], [10.463, 5.14, 19.312], [7.064, 9.966, 19.338], [5.429, 7.594, 22.556], [1.928, 2.344, 22.558], [0.177, 8.89, 22.934], [10.155, 6.442, 17.707], [3.55, 8.276, 17.654], [4.012, 2.241, 18.866], [8.928, 0.868, 21.168], [2.953, 6.349, 17.845], [5.426, 8.842, 20.971], [5.891, 2.985, 19.029], [6.064, 9.246, 16.922], [5.429, 6.119, 21.166], [7.733, 2.05, 18.709], [7.175, 8.89, 22.93], [3.268, 4.86, 19.166], [7.178, 3.641, 22.932], [3.831, 10.014, 19.39], [0.175, 3.641, 22.929], [0.178, 5.009, 21.455], [8.928, 7.594, 22.559], [8.929, 6.121, 21.168], [0.161, 10.191, 19.299], [9.165, 3.645, 18.837], [6.751, 6.759, 15.791], [0.389, 0.73, 15.586], [1.641, 8.798, 14.169], [2.576, 5.933, 11.499], [2.203, 0.129, 17.128], [4.389, 7.961, 14.92], [0.782, 0.788, 12.757], [4.588, 1.351, 16.243]]}, "structure_after_r2SCAN": {"cell_angstrom": [10.5, 10.5, 28.0], "elements": "O O O O O O Si O Si Si Si O O O O O Si Si Si O O O O O O Si Si Si O O O Si O O O O Si O O O O Si O O O O Si Si O O Si Si O O Si O O O O O Si Si Si Si O O O Si O O O Si O O Hf O O Hf Hf Hf O O O Hf O O O O Hf O O O Hf O O Hf O O O O Hf O Hf O O Hf O O O O O O Hf Hf Hf O Hf Hf O O O Hf Hf O Hf O O O Hf O Hf O O O O O O O O Hf Hf O O Hf O Ra O Ra O Ra O Ra", "tags": "01000110010010111010110110011101111010000110111101110000110000011010101022221112112112212212212122211122122221112211111112221112121121212122221111111111", "positions_angstrom": [[2.609, 7.785, 8.053], [5.696, 5.72, 11.327], [5.663, 5.964, 8.27], [4.306, 8.141, 6.104], [8.296, 1.01, 5.941], [5.185, 8.145, 10.666], [8.468, 0.162, 10.606], [8.242, 5.737, 7.265], [5.286, 4.387, 8.203], [8.913, 3.175, 10.927], [10.488, 8.053, 6.218], [6.395, 3.799, 7.194], [3.863, 1.638, 13.905], [2.153, 3.563, 5.484], [5.511, 3.725, 9.648], [1.545, 10.002, 8.738], [3.739, 2.924, 13.006], [8.825, 5.439, 5.778], [1.308, 8.366, 8.832], [3.838, 4.085, 7.541], [5.078, 0.316, 10.388], [1.307, 6.186, 14.217], [0.274, 1.742, 5.774], [7.587, 3.966, 11.43], [5.666, 9.648, 12.715], [6.728, 1.001, 6.271], [0.624, 3.317, 6.019], [0.535, 7.617, 14.342], [7.485, 6.926, 9.656], [10.08, 10.344, 10.387], [6.477, 1.127, 7.899], [5.955, 0.065, 9.025], [2.371, 2.853, 12.035], [7.388, 9.959, 9.612], [5.077, 3.225, 12.097], [6.797, 8.0, 7.288], [0.647, 3.63, 9.174], [1.538, 8.068, 5.7], [9.853, 0.628, 7.969], [2.889, 5.972, 6.029], [6.051, 10.086, 5.847], [0.945, 2.44, 12.736], [0.96, 2.024, 9.549], [4.785, 4.361, 5.124], [3.172, 9.424, 11.847], [1.653, 4.637, 9.802], [4.697, 9.565, 11.386], [0.429, 0.578, 9.142], [9.567, 6.902, 5.48], [9.587, 3.883, 9.659], [7.239, 9.152, 12.866], [6.446, 7.116, 10.899], [9.976, 4.324, 5.449], [4.895, 9.647, 8.169], [7.15, 6.618, 8.082], [6.222, 2.207, 5.287], [3.534, 4.343, 13.794], [1.219, 8.089, 10.419], [7.487, 4.775, 5.015], [0.604, 3.731, 7.573], [3.409, 4.463, 6.007], [5.507, 8.925, 6.85], [6.265, 3.812, 5.574], [6.0, 4.111, 11.148], [0.994, 3.1, 14.228], [0.049, 7.833, 7.87], [8.301, 1.743, 10.469], [2.859, 7.511, 6.469], [10.067, 3.006, 12.053], [9.984, 9.557, 5.869], [8.218, 10.187, 12.116], [9.77, 0.587, 6.362], [9.043, 3.552, 20.983], [2.05, 8.803, 20.99], [7.294, 10.217, 21.468], [3.794, 1.157, 22.997], [8.913, 4.799, 17.241], [5.472, 8.736, 18.76], [2.138, 9.418, 18.681], [5.545, 2.304, 22.571], [1.299, 7.556, 18.351], [1.3, 5.428, 16.938], [3.799, 8.848, 22.948], [2.342, 3.073, 18.681], [7.581, 9.155, 14.402], [2.047, 6.082, 21.18], [7.296, 6.408, 22.992], [8.933, 10.179, 16.97], [7.295, 4.967, 21.467], [2.046, 3.554, 20.986], [3.644, 5.822, 16.072], [5.549, 3.55, 20.984], [3.795, 10.216, 21.472], [8.394, 7.302, 17.893], [9.045, 8.801, 20.986], [7.934, 8.475, 16.252], [0.297, 6.408, 22.994], [5.544, 0.83, 21.182], [7.296, 1.158, 22.993], [5.946, 3.866, 17.275], [1.149, 9.385, 12.177], [2.515, 3.116, 16.71], [9.045, 2.305, 22.568], [3.797, 3.599, 22.942], [0.26, 2.387, 18.523], [2.048, 7.552, 22.572], [2.046, 0.831, 21.182], [0.295, 1.159, 22.995], [3.798, 6.406, 22.993], [5.527, 6.75, 18.436], [10.316, 8.052, 12.923], [10.076, 7.644, 15.7], [0.296, 10.218, 21.471], [3.796, 4.967, 21.466], [8.915, 0.267, 18.798], [7.275, 7.683, 12.167], [6.925, 5.674, 17.443], [2.149, 4.569, 15.261], [7.289, 4.628, 19.369], [10.568, 5.116, 19.319], [7.212, 9.932, 19.35], [5.546, 7.554, 22.568], [2.046, 2.304, 22.57], [0.295, 8.849, 22.946], [10.25, 6.44, 17.7], [3.648, 8.241, 17.682], [4.122, 2.227, 18.853], [9.046, 0.828, 21.18], [3.027, 6.326, 17.838], [5.544, 8.802, 20.983], [5.992, 2.998, 19.01], [6.165, 9.265, 16.93], [5.546, 6.079, 21.178], [7.815, 2.049, 18.726], [7.293, 8.85, 22.943], [3.354, 4.82, 19.144], [7.296, 3.601, 22.944], [3.955, 9.981, 19.407], [0.293, 3.6, 22.941], [0.296, 4.968, 21.468], [9.046, 7.554, 22.571], [9.047, 6.08, 21.18], [0.271, 10.153, 19.335], [9.257, 3.646, 18.844], [6.848, 6.777, 15.806], [0.522, 0.824, 15.641], [1.685, 8.837, 14.208], [2.631, 5.947, 11.53], [2.299, 0.163, 17.238], [4.503, 7.992, 14.975], [0.822, 0.796, 12.772], [4.618, 1.315, 16.259]]}, "run_times": ["melt and quench of 2 cells with the learned potential PET-MAD, 64 runs (152 atoms): 1,861 to 4,522 s each on 4 vCPUs (AMD EPYC, Intel Xeon).", "r²SCAN relaxation, 128 runs (152 atoms): 225 to 1,373 s each on 16 vCPUs (AMD EPYC, Intel Xeon).", "HSE06 single point, 4 runs (152 atoms): 377 to 443 s each on 16 vCPUs (AMD EPYC)."]}